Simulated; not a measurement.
{"material": "amorphous Ti₃₉Nb₂₅Ge₁₈La₁₈ oxide", "family": "optical oxide films and glasses", "design": {"base": "Ti", "second": "Nb", "second_percent": 25, "third": "La", "third_percent": 18, "fourth": "Ge", "fourth_percent": 18}, "nominal_atomic_percent": {"Ge": 5.93, "La": 5.93, "Nb": 8.24, "O": 67.05, "Ti": 12.85}, "method": "One cell of this glass, which learned potentials quenched from the melt and DFT then relaxed. One cell's values scatter about the glass's. Springs kept the hot anions from pairing. So fast a quench leaves more disorder than a real glass has, and the composition may really crystallise or unmix. VASP then calculated the cells in r²SCAN+rVV10 at one k-point, without spin. A cell counts as relaxed if no force is over 0.15 eV/Å. A learned potential proposes how the ions follow a strain or a field, and directions in which it slides are pinned. That can leave one cell's modulus a fifth too high. The moduli are Voigt's averages, an upper bound. Neighbours are counted within 1.32 times the cation's usual distance to its three nearest anions, and their means are over the cations. The mean bond length averages each kind of bond's median. The formation energy is from the elements' crystals and molecules, whose runs had their own cutoff and k-meshes, with no correction. The electrons' responses are plain r²SCAN's. The spectrum is of independent electrons on a finer mesh, with the empty bands raised by HSE06's shift. Tauc's line is fitted where α is 30,000 to 200,000 per cm, and no gap is given where it ends well below the cells' lowest transitions. The index is at 633 nm, from ε∞ in a finite field, with that spectrum's dispersion.", "check_against_measurements": {"summary": "Against measurements on dense films and bulk glasses of oxides and oxynitrides, this method's mean error, and its root-mean-square error in a change, were: density 1% low and 5% (45 cases); Young's modulus 18% low and 21% (29 cases); index 1% high and 3% (34 cases); dielectric constant κ 3% low and 37% (76 cases); Tauc gap 13% low and 23% (31 cases, and 1 with no value). Over amorphous materials of all sorts, they were 1% high and 2% for 50 bond lengths, and 1% high and 13% for 53 coordination numbers. No formation energy or thermal conductivity was compared.", "properties": {"density": {"bar": "met", "least_change_taken_as_resolved": "12%"}, "Young's modulus": {"bar": "missed, with an error in a change of 21% (23% among films), against a bar of 11% and 64% for predicting no change", "least_change_taken_as_resolved": "26%"}, "refractive index": {"bar": "missed, with an error in a change of 4.1% among films, against a bar of 3.5% and 19% for predicting no change", "least_change_taken_as_resolved": "7%"}, "dielectric constant κ": {"bar": "missed, with an error in a change of 37% (45% among films), against a bar of 15% and 90% for predicting no change", "least_change_taken_as_resolved": "57%"}, "Tauc gap": {"bar": "missed, with an error in a change of 23%, against a bar of 9% and 39% for predicting no change", "least_change_taken_as_resolved": "26%"}, "mean bond length": {"bar": "missed, with an error in a change of 2.7% among films, against a bar of 2% and 22% for predicting no change", "least_change_taken_as_resolved": "4%"}, "mean coordination number": {"bar": "missed, with an error in a change of 13% (15% among films), against a bar of 10% and 69% for predicting no change", "least_change_taken_as_resolved": "17%"}}}, "atoms_in_the_cell": {"Ge": 6, "La": 5, "Nb": 9, "O": 68, "Ti": 13}, "density_g_per_cm3": 4.717, "youngs_modulus_gpa": 92.642, "mean_coordination": 5.788, "mean_bond_length_angstrom": 2.053, "formation_energy_ev_per_atom": -2.982, "bulk_modulus_gpa": 80.251, "shear_modulus_gpa": 35.424, "failures": [], "structure_from_the_learned_potential": {"cubic_cell_side_angstrom": 10.92, "positions_angstrom": {"Ge": [[1.097, 9.395, 10.533], [9.21, 0.173, 8.107], [8.773, 6.367, 5.843], [10.747, 3.315, 3.153], [1.614, 8.397, 7.654], [6.395, 7.491, 4.072]], "La": [[6.48, 2.958, 9.089], [2.751, 3.738, 10.562], [10.045, 5.602, 8.836], [3.24, 5.532, 3.15], [0.619, 8.66, 3.864]], "Nb": [[2.362, 0.165, 5.755], [3.9, 2.135, 3.906], [0.7, 5.661, 5.59], [0.819, 1.668, 8.58], [8.561, 10.334, 2.203], [5.845, 6.274, 0.329], [6.727, 1.284, 6.184], [4.611, 0.084, 0.163], [3.636, 4.284, 6.977]], "O": [[1.442, 9.31, 6.185], [7.939, 1.379, 7.902], [0.682, 2.183, 2.077], [6.402, 10.689, 10.833], [6.917, 10.623, 2.912], [8.294, 4.319, 9.636], [1.957, 6.818, 4.8], [8.404, 9.663, 8.947], [9.965, 5.053, 6.494], [5.451, 1.023, 7.705], [3.332, 3.234, 2.53], [7.475, 7.725, 5.479], [6.51, 3.218, 6.362], [4.859, 4.512, 0.843], [9.591, 10.098, 3.724], [6.2, 8.692, 8.405], [2.22, 1.063, 7.458], [8.603, 7.069, 7.5], [1.586, 5.092, 1.152], [2.492, 2.052, 5.123], [4.799, 6.917, 1.987], [10.183, 0.795, 9.472], [0.727, 7.637, 10.479], [7.133, 2.864, 0.613], [10.181, 7.033, 4.964], [1.572, 1.511, 10.353], [2.777, 5.324, 8.687], [7.366, 5.541, 1.299], [4.845, 1.224, 2.197], [3.579, 6.739, 10.668], [4.266, 3.846, 5.094], [5.443, 1.145, 4.767], [0.808, 0.028, 4.609], [6.042, 3.375, 3.273], [9.139, 0.987, 1.492], [7.551, 7.675, 2.776], [2.104, 7.579, 2.048], [3.284, 8.139, 8.148], [8.461, 9.033, 0.789], [0.947, 9.634, 8.787], [2.749, 9.597, 0.201], [9.844, 5.791, 0.383], [4.535, 9.707, 1.761], [10.503, 1.096, 7.011], [8.208, 1.024, 5.13], [7.66, 7.172, 10.475], [3.353, 0.106, 3.941], [0.186, 10.309, 0.77], [4.635, 2.013, 10.798], [9.218, 9.93, 6.683], [3.874, 10.106, 6.342], [6.595, 10.146, 6.449], [5.477, 6.015, 4.334], [0.767, 4.633, 3.886], [10.329, 2.313, 4.519], [0.771, 6.889, 7.396], [4.659, 5.798, 7.067], [1.831, 4.405, 6.417], [5.247, 8.794, 4.179], [0.742, 3.458, 8.682], [4.202, 10.545, 9.358], [7.867, 5.166, 4.912], [5.496, 8.22, 10.881], [10.123, 2.971, 0.049], [9.357, 3.991, 2.387], [4.125, 3.198, 8.345], [10.275, 7.452, 2.175], [5.605, 5.631, 9.502]], "Ti": [[5.571, 2.92, 1.498], [7.11, 8.939, 10.161], [10.04, 0.7, 5.178], [10.83, 1.368, 0.635], [3.627, 8.072, 1.032], [4.029, 6.567, 8.784], [7.75, 8.833, 7.15], [5.11, 10.403, 3.374], [8.742, 4.007, 0.584], [0.585, 6.578, 1.054], [8.589, 7.1, 1.33], [6.272, 4.34, 4.798], [5.039, 10.164, 7.708]]}}, "structure_relaxed_by_dft": {"cubic_cell_side_angstrom": 10.898, "positions_angstrom": {"Ge": [[1.087, 9.371, 10.512], [9.208, 0.181, 8.084], [8.762, 6.372, 5.815], [10.728, 3.299, 3.168], [1.628, 8.394, 7.621], [6.352, 7.482, 4.045]], "La": [[6.485, 2.941, 9.058], [2.742, 3.711, 10.549], [10.035, 5.616, 8.822], [3.235, 5.523, 3.14], [0.65, 8.667, 3.827]], "Nb": [[2.342, 0.201, 5.737], [3.871, 2.153, 3.875], [0.708, 5.662, 5.576], [0.84, 1.664, 8.577], [8.512, 10.306, 2.2], [5.846, 6.252, 0.328], [6.703, 1.259, 6.155], [4.604, 0.08, 0.198], [3.638, 4.269, 6.96]], "O": [[1.436, 9.307, 6.152], [7.938, 1.397, 7.849], [0.681, 2.133, 2.126], [6.404, 10.664, 10.869], [6.871, 10.6, 2.923], [8.306, 4.3, 9.627], [1.964, 6.818, 4.786], [8.346, 9.678, 8.909], [9.945, 5.054, 6.473], [5.454, 1.002, 7.703], [3.281, 3.218, 2.492], [7.449, 7.714, 5.45], [6.445, 3.199, 6.338], [4.858, 4.511, 0.873], [9.557, 10.071, 3.705], [6.192, 8.651, 8.389], [2.241, 1.063, 7.473], [8.581, 7.069, 7.48], [1.573, 5.064, 1.124], [2.478, 2.084, 5.136], [4.808, 6.925, 2.003], [10.17, 0.792, 9.464], [0.729, 7.606, 10.452], [7.141, 2.858, 0.613], [10.171, 7.04, 4.94], [1.575, 1.488, 10.363], [2.807, 5.325, 8.649], [7.365, 5.523, 1.308], [4.819, 1.211, 2.19], [3.61, 6.71, 10.639], [4.24, 3.859, 5.054], [5.399, 1.124, 4.749], [0.785, 0.058, 4.582], [5.992, 3.328, 3.276], [9.104, 0.977, 1.493], [7.514, 7.696, 2.749], [2.099, 7.54, 2.033], [3.308, 8.142, 8.113], [8.469, 9.013, 0.769], [0.941, 9.619, 8.764], [2.746, 9.559, 0.195], [9.818, 5.779, 0.389], [4.512, 9.686, 1.774], [10.501, 1.105, 7.0], [8.164, 1.017, 5.08], [7.643, 7.151, 10.454], [3.295, 0.128, 3.911], [0.188, 10.268, 0.799], [4.646, 2.017, 10.784], [9.203, 9.918, 6.657], [3.855, 10.122, 6.315], [6.558, 10.113, 6.415], [5.453, 5.993, 4.319], [0.786, 4.627, 3.874], [10.276, 2.332, 4.55], [0.783, 6.881, 7.382], [4.69, 5.781, 7.039], [1.833, 4.411, 6.414], [5.194, 8.777, 4.193], [0.794, 3.463, 8.704], [4.207, 10.513, 9.36], [7.848, 5.151, 4.905], [5.493, 8.201, 10.865], [10.144, 2.963, 0.079], [9.337, 3.98, 2.395], [4.127, 3.181, 8.325], [10.253, 7.442, 2.175], [5.617, 5.584, 9.488]], "Ti": [[5.571, 2.903, 1.48], [7.092, 8.922, 10.148], [10.005, 0.692, 5.172], [10.809, 1.355, 0.663], [3.635, 8.048, 1.024], [4.062, 6.556, 8.736], [7.72, 8.82, 7.126], [5.075, 10.395, 3.406], [8.74, 3.994, 0.589], [0.584, 6.557, 1.057], [8.575, 7.09, 1.332], [6.26, 4.325, 4.784], [5.001, 10.129, 7.708]]}}, "run_times": ["melt and quench on the learned potential PET-MAD-S 1.6 (with VASP's single points, to correct its pressure), 6 runs (97 to 101 atoms): 4,426 to 6,460 s each on 4 vCPUs (Intel Xeon).", "r²SCAN+rVV10 relaxation in VASP, 6 runs (97 to 101 atoms): 1,289 to 3,923 s each on 16 vCPUs (AMD EPYC, Intel Xeon).", "r²SCAN response to a field in VASP, 4 runs (97 to 100 atoms): 2,088 to 4,459 s each on 16 vCPUs (AMD EPYC, Intel Xeon).", "r²SCAN response to a field in VASP (again, by damped steps, as the Born charges had missed their sum rule), 2 runs (100 atoms): 3,821 to 3,973 s each on 16 vCPUs (AMD EPYC).", "r²SCAN+rVV10 force constants in VASP, 4 runs (97 to 100 atoms): 1,602 to 2,103 s each on 16 vCPUs (AMD EPYC, Intel Xeon).", "r²SCAN+rVV10 elastic constants in VASP, 5 runs (97 to 101 atoms): 2,853 to 4,546 s each on 16 vCPUs (AMD EPYC, Intel Xeon).", "HSE06 levels in VASP, 4 runs (97 to 100 atoms): 332 to 606 s each on 16 vCPUs (AMD EPYC, Intel Xeon).", "r²SCAN optical spectrum in VASP, 4 runs (97 to 100 atoms): 713 to 1,117 s each on 16 vCPUs (AMD EPYC, Intel Xeon).", "r²SCAN+rVV10 elastic constants in VASP, with no result: 3,439 s on 16 vCPUs (AMD EPYC)."]}